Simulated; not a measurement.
{"formula": "CoPdSb4", "space_group": "P2/m", "property": "Mössbauer parameters", "of": {"nucleus": "121Sb"}, "method": {"name": "r²SCAN", "program": "dft", "known_error": "In our tests its isomer shifts missed 16 measured ones by 0.5 mm/s on average, and its quadrupole couplings missed 83 measured ones of various elements, three of them Sb's, by 10% in the median."}, "notes": ["The parameters are for atoms at rest. Velocities are for the γ ray of 37.13 keV. The coupling is eQVzz, for the ground level's tabulated quadrupole moment Q of −543 mb (Stone, IAEA, INDC(NDS)-0833, 2021). A site's number counts its element's sites in the structure's order.", "The isomer shift is against InSb, from the density at the nucleus by a straight line that is fitted to the measured shifts of 16 sites. In our tests that line put InSb itself at +0.47 mm/s, and not at zero. How well it ranks similar crystals hasn't been tested.", "Spin–orbit coupling is left out, which can move the gradients at and beside Sb. In our tests it moved some heavy elements' by next to nothing, and Bi's in Bi₂Se₃ by over half.", "The remaining notes are on the crystal's structure and ground state.", "r²SCAN puts the magnetic metals Cr, Fe and Co too low in energy beside many of their compounds, so one that has been made can seem unstable, most of all where that element is among its competing phases."], "values": {"sites": {"Sb1": {"isomer_shift_mm_per_s": -0.73, "quadrupole_coupling_mm_per_s": 7.08, "Vzz_1e21_V_per_m2": -16.1, "asymmetry": 0.15, "Vzz_axis": "towards a neighbouring Co"}, "Sb2": {"isomer_shift_mm_per_s": -0.51, "quadrupole_coupling_mm_per_s": -5.76, "Vzz_1e21_V_per_m2": 13.1, "asymmetry": 0.39, "Vzz_axis": "at 77° to its shortest bond (to Co)"}}, "mean_isomer_shift_mm_per_s": -0.62}, "structure": {"cell": {"a": 5.328, "b": 3.831, "c": 6.463, "beta": 89.9}, "sites": [["Co", "1a", 0, 0, 0], ["Pd", "1h", 0.5, 0.5, 0.5], ["Sb", "2m", 0.1966, 0, 0.6516], ["Sb", "2n", 0.2762, 0.5, 0.1264]], "relaxed_in": "r²SCAN", "starting_structure": "a calculated one, made by putting other elements into a structure from the Materials Project or the Crystallography Open Database and relaxing it with the learned potential PET-OMat"}, "ground_state": {"method": "r²SCAN", "program": "dft", "energy_above_hull_meV_per_atom": 8, "magnetic_order": "none"}, "notes_on_the_results": {"notes": ["By Löwdin's projections, Sb1's valence shell holds 1.71 s and 3.27 p electrons, of which the p orbital along the axis of Vzz holds 1.17 electrons, and the two across it 1.05 each on average; Sb2's valence shell holds 1.71 s and 3.33 p electrons, of which the p orbital along the axis of Vzz holds 1.01 electrons, and the two across it 1.16 each on average. These counts move charge from anions to cations, so they compare only between sites with like neighbours, and to about 0.03 electron. In our tests an imbalance of under 0.2 electron followed the gradient poorly. In a few test crystals an s electron was worth about −19 mm/s of shift, and a p electron +1."]}, "run_times": {"this_property": ["r²SCAN single point with electric field gradients, 2 runs (6 atoms): 17 s (1,344 k-points) and 29 s (2,970 k-points) on 16 vCPUs (AMD EPYC).", "r²SCAN single point (6 atoms, 640 k-points): 40 s on 4 vCPUs (AMD EPYC).", "Together these used 15 vCPU-minutes."]}}